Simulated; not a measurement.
{"formula": "Sr2Ca3As3", "space_group": "P6_3/mcm", "property": "band gap", "method": {"name": "HSE06, without phonons or spin–orbit coupling", "program": "dft", "known_error": "In our tests HSE06 closed several narrow gaps, of up to 0.3 eV, and an optical one of 0.75 eV. A zero can also be false where the real crystal has a lower symmetry."}, "caution": "The crystal's structure or ground state is in some doubt; see the notes after the results.", "structure": {"cell": {"a": 8.618, "c": 7.13}, "sites": [["Sr", "4d", "1/3", "2/3", 0], ["Ca", "6g", 0.2522, 0, 0.25], ["As", "6g", 0.6139, 0, 0.25]], "relaxed_in": "r²SCAN+rVV10", "starting_structure": "a calculated one from the Alexandria database"}, "values": {"band_gap_eV": 0.0}, "ground_state": {"method": "r²SCAN+rVV10", "program": "dft", "energy_above_hull_meV_per_atom": 18, "band_gap_eV": 0.0, "magnetic_order": "ferromagnetic", "kind_of_order_is_decided_in_this_method": false}, "notes_on_the_results": {"notes": ["The valence and conduction bands overlap, by at least 0.65 eV.", "It isn't counted as a half-metal in HSE06: the majority spin has a gap of 0.19 eV, but the Fermi level lies at or beyond its lower edge.", "The remaining notes are on the crystal's structure and ground state.", "The magnetic order is undecided, since a rougher run with opposed spins, which are slight within the atomic spheres, ended near or below parallel spins and wasn't followed up. DFT often gives a metal weak moments that the real one lacks, so this one's may not be real."]}, "run_times": {"this_property": ["HSE06 single point with band energies (16 atoms, 4×4×4 k-mesh, bands at 1 k-point, spin-polarised): 61 s on 32 vCPUs (AMD EPYC)."]}}